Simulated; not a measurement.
{"formula": "V12PdSi3", "space_group": "Pmmm", "property": "plasma frequency and Fermi velocity", "method": {"name": "r²SCAN", "program": "The DFT code and BoltzTraP2 26.3.1", "known_error": "In our tests on 28 metals, its plasma frequencies missed the measured ones by 13% in the median and were mostly too high, most of all in the magnets Fe and FeSn, at 1.7 and 2.6 times the measured."}, "notes": ["BoltzTraP2 interpolated the bands from 1160 irreducible k-points. The sums over the Fermi surface are at 300 K, without spin–orbit coupling. The plasma frequency is Drude's, unscreened. All electrons are taken to have one mean free path λ, which isn't calculated. Correlations that make electrons heavier are left out.", "These are the figures of the magnetic order that is given, and can change much with that order."], "caution": "The crystal's structure or ground state is in some doubt; see the notes after the results.", "values": {"plasma_frequency_eV": 2.13, "rms_fermi_velocity_1e5_m_per_s": 1.51, "resistivity_times_mean_free_path_1e-16_ohm_m2": 18.6, "lowest_plasma_frequency_eV": 2.04, "highest_plasma_frequency_eV": 2.19, "resistivity_times_mean_free_path_along_best_axis_1e-16_ohm_m2": 18.2, "resistivity_times_mean_free_path_along_worst_axis_1e-16_ohm_m2": 19.3}, "structure": {"cell": {"a": 4.702, "b": 4.707, "c": 9.398}, "sites": [["V", "2m", 0, 0.2467, 0], ["V", "2n", 0, 0.25, 0.5], ["V", "2s", 0.5, 0, 0.1213], ["V", "2s", 0.5, 0, 0.3695], ["V", "4x", 0.2461, 0.5, 0.2553], ["Pd", "1f", 0.5, 0.5, 0], ["Si", "1h", 0.5, 0.5, 0.5], ["Si", "2q", 0, 0, 0.2521]], "relaxed_in": "r²SCAN", "starting_structure": "a calculated one from the Alexandria database"}, "ground_state": {"method": "r²SCAN", "program": "dft", "energy_above_hull_meV_per_atom": 9, "magnetic_order": "antiferromagnetic", "kind_of_order_is_decided_in_this_method": false}, "notes_on_the_results": {"notes": ["The plasma frequency is 2.19 eV along a, 2.16 along c and 2.04 along b, with a root mean square of 2.13. On their own k-mesh, these sums have 1.00 states per eV and atom at the Fermi level.", "The resistivity times λ is 18.2 × 10⁻¹⁶ Ω m² along b, 18.5 along a and 19.3 along c, with a harmonic mean of 18.6.", "The remaining notes are on the crystal's structure and ground state.", "The magnetic order is undecided, since the lowest states are too close to rank with confidence. DFT often gives a metal weak moments that the real one lacks, so this one's may not be real."]}, "run_times": {"this_property": ["r²SCAN single point with band energies, 9 runs (16 atoms, 448 k-points, spin-polarised): from 81 s (bands at 183 k-points) to 2.4 min (bands at 320 k-points) on 16 vCPUs (AMD EPYC), summing to 16 min.", "BoltzTraP2, band interpolation and Boltzmann transport, 4 runs (16 atoms, 28 bands): from 5 s (80 irreducible k-points) to 16 s (1,160 irreducible k-points) on 4 vCPUs (AMD EPYC), summing to 32 s.", "Together these used 4.2 vCPU-hours."]}}